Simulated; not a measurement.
{"series": "Responses to fields and strains: AlN with 3n Si on cation sites and n cation vacancies, in a cell of 48 formula units, stress-free", "what_changes": "the number n", "about": "These values are gathered from the members' own records, and the series may have further members that aren't given here. A pair of members is compared in the methods that have both. The methods disagree on it if two put it in opposite orders, each by more than any stated margin, and it's otherwise too close to tell if one is within that margin. Signs are counted likewise. A percentage is null where the mean size is within the margin. Agreement between methods doesn't show that they're right.", "quantities": [{"quantity": "the wurtzite phase's static permittivity along c", "methods_and_checks": ["DFT, for one domain at 0 K, from structures that the learned potential PET-MAD proposed. Each functional has its own relaxations. Against measurements, the static permittivity of stress-free cells in r²SCAN+rVV10 had errors of −35 to +15% (9 values) in AlN and its alloys."], "members": [{"member": "n = 0 (Al48N48)", "r²SCAN+rVV10": 9.15, "r²SCAN": 9.17, "PBEsol": 9.79, "LDA": 9.53, "HSE06": 9.15}, {"member": "n = 1 (Al44Si3N48)", "r²SCAN+rVV10": 9.31, "r²SCAN": 9.33, "PBEsol": 10.0, "LDA": 9.75, "HSE06": 9.31}, {"member": "n = 2 (Al40Si6N48)", "r²SCAN+rVV10": 9.47, "r²SCAN": 9.48, "PBEsol": 10.18, "LDA": 9.93, "HSE06": 9.46}, {"member": "n = 3 (Al36Si9N48)", "r²SCAN+rVV10": 9.74, "r²SCAN": 9.76, "PBEsol": 10.49, "LDA": 10.26, "HSE06": 9.76}], "agreement": {"margin": 0.05, "all methods": {"on_each_member's_sign": {"agree": 4, "disagree": 0}, "on_each_pair's_order": {"agree": 6, "disagree": 0}}, "r²SCAN against r²SCAN+rVV10": {"on_each_member's_sign": {"agree": 4, "disagree": 0}, "on_each_pair's_order": {"agree": 6, "disagree": 0}, "mean_difference": 0.0175, "mean_absolute_difference_as_percent_of_the_mean_size": 0.2, "mean_absolute_difference_in_changes_between_members_as_percent_of_their_mean_size": 1.6}, "PBEsol against r²SCAN+rVV10": {"on_each_member's_sign": {"agree": 4, "disagree": 0}, "on_each_pair's_order": {"agree": 6, "disagree": 0}, "mean_difference": 0.697, "mean_absolute_difference_as_percent_of_the_mean_size": 7.4, "mean_absolute_difference_in_changes_between_members_as_percent_of_their_mean_size": 18.1}, "LDA against r²SCAN+rVV10": {"on_each_member's_sign": {"agree": 4, "disagree": 0}, "on_each_pair's_order": {"agree": 6, "disagree": 0}, "mean_difference": 0.45, "mean_absolute_difference_as_percent_of_the_mean_size": 4.8, "mean_absolute_difference_in_changes_between_members_as_percent_of_their_mean_size": 22.8}, "HSE06 against r²SCAN+rVV10": {"on_each_member's_sign": {"agree": 4, "disagree": 0}, "on_each_pair's_order": {"agree": 6, "disagree": 0}, "mean_difference": 0.0025, "mean_absolute_difference_as_percent_of_the_mean_size": 0.1, "mean_absolute_difference_in_changes_between_members_as_percent_of_their_mean_size": 4.7}}}, {"quantity": "the wurtzite phase's e33, in C/m²", "methods_and_checks": ["DFT, for one domain at 0 K, from structures that the learned potential PET-MAD proposed. Each functional has its own relaxations. Against measurements, the constants e of stress-free cells in r²SCAN+rVV10 had errors of −13 to +24% (14 values) in AlN and its alloys."], "members": [{"member": "n = 0 (Al48N48)", "r²SCAN+rVV10": 1.51, "r²SCAN": 1.46, "PBEsol": 1.59, "LDA": 1.64, "HSE06": 1.53}, {"member": "n = 1 (Al44Si3N48)", "r²SCAN+rVV10": 1.51, "r²SCAN": 1.46, "PBEsol": 1.6, "LDA": 1.66, "HSE06": 1.53}, {"member": "n = 2 (Al40Si6N48)", "r²SCAN+rVV10": 1.5, "r²SCAN": 1.45, "PBEsol": 1.6, "LDA": 1.66, "HSE06": 1.52}, {"member": "n = 3 (Al36Si9N48)", "r²SCAN+rVV10": 1.51, "r²SCAN": 1.46, "PBEsol": 1.6, "LDA": 1.66, "HSE06": 1.53}], "agreement": {"margin": 0.015, "all methods": {"on_each_member's_sign": {"agree": 4, "disagree": 0}, "on_each_pair's_order": {"agree": 0, "disagree": 0, "too_close_to_tell": 6}}, "r²SCAN against r²SCAN+rVV10": {"on_each_member's_sign": {"agree": 4, "disagree": 0}, "on_each_pair's_order": {"agree": 0, "disagree": 0, "too_close_to_tell": 6}, "mean_difference": -0.05, "mean_absolute_difference_as_percent_of_the_mean_size": 3.3, "mean_absolute_difference_in_changes_between_members_as_percent_of_their_mean_size": null}, "PBEsol against r²SCAN+rVV10": {"on_each_member's_sign": {"agree": 4, "disagree": 0}, "on_each_pair's_order": {"agree": 0, "disagree": 0, "too_close_to_tell": 6}, "mean_difference": 0.09, "mean_absolute_difference_as_percent_of_the_mean_size": 6.0, "mean_absolute_difference_in_changes_between_members_as_percent_of_their_mean_size": null}, "LDA against r²SCAN+rVV10": {"on_each_member's_sign": {"agree": 4, "disagree": 0}, "on_each_pair's_order": {"agree": 0, "disagree": 0, "too_close_to_tell": 6}, "mean_difference": 0.147, "mean_absolute_difference_as_percent_of_the_mean_size": 9.8, "mean_absolute_difference_in_changes_between_members_as_percent_of_their_mean_size": null}, "HSE06 against r²SCAN+rVV10": {"on_each_member's_sign": {"agree": 4, "disagree": 0}, "on_each_pair's_order": {"agree": 0, "disagree": 0, "too_close_to_tell": 6}, "mean_difference": 0.02, "mean_absolute_difference_as_percent_of_the_mean_size": 1.3, "mean_absolute_difference_in_changes_between_members_as_percent_of_their_mean_size": null}}}, {"quantity": "the wurtzite phase's d33 with its plane clamped, in pm/V", "methods_and_checks": ["DFT, for one domain at 0 K, from structures that the learned potential PET-MAD proposed. Each functional has its own relaxations. Against measurements, the constants d of stress-free cells in r²SCAN+rVV10 had errors of −22 to +28% (9 values) in AlN and its alloys."], "members": [{"member": "n = 0 (Al48N48)", "r²SCAN+rVV10": 3.92, "r²SCAN": 3.81, "PBEsol": 4.48, "LDA": 4.43, "HSE06": 4.02}, {"member": "n = 1 (Al44Si3N48)", "r²SCAN+rVV10": 4.04, "r²SCAN": 3.92, "PBEsol": 4.66, "LDA": 4.62, "HSE06": 4.14}, {"member": "n = 2 (Al40Si6N48)", "r²SCAN+rVV10": 4.14, "r²SCAN": 3.99, "PBEsol": 4.81, "LDA": 4.81, "HSE06": 4.24}, {"member": "n = 3 (Al36Si9N48)", "r²SCAN+rVV10": 4.3, "r²SCAN": 4.15, "PBEsol": 4.99, "LDA": 4.97, "HSE06": 4.38}], "agreement": {"margin": 0.05, "all methods": {"on_each_member's_sign": {"agree": 4, "disagree": 0}, "on_each_pair's_order": {"agree": 6, "disagree": 0}}, "r²SCAN against r²SCAN+rVV10": {"on_each_member's_sign": {"agree": 4, "disagree": 0}, "on_each_pair's_order": {"agree": 6, "disagree": 0}, "mean_difference": -0.132, "mean_absolute_difference_as_percent_of_the_mean_size": 3.2, "mean_absolute_difference_in_changes_between_members_as_percent_of_their_mean_size": 12.1}, "PBEsol against r²SCAN+rVV10": {"on_each_member's_sign": {"agree": 4, "disagree": 0}, "on_each_pair's_order": {"agree": 6, "disagree": 0}, "mean_difference": 0.635, "mean_absolute_difference_as_percent_of_the_mean_size": 15.5, "mean_absolute_difference_in_changes_between_members_as_percent_of_their_mean_size": 35.5}, "LDA against r²SCAN+rVV10": {"on_each_member's_sign": {"agree": 4, "disagree": 0}, "on_each_pair's_order": {"agree": 6, "disagree": 0}, "mean_difference": 0.607, "mean_absolute_difference_as_percent_of_the_mean_size": 14.8, "mean_absolute_difference_in_changes_between_members_as_percent_of_their_mean_size": 46.0}, "HSE06 against r²SCAN+rVV10": {"on_each_member's_sign": {"agree": 4, "disagree": 0}, "on_each_pair's_order": {"agree": 6, "disagree": 0}, "mean_difference": 0.095, "mean_absolute_difference_as_percent_of_the_mean_size": 2.3, "mean_absolute_difference_in_changes_between_members_as_percent_of_their_mean_size": 4.8}}}, {"quantity": "the wurtzite phase's thickness coupling kt², in %", "methods_and_checks": ["DFT, for one domain at 0 K, from structures that the learned potential PET-MAD proposed. Each functional has its own relaxations. Against measurements, the coupling of stress-free cells in r²SCAN+rVV10 had errors of −4 to +94% (7 values) in AlN and its alloys."], "members": [{"member": "n = 0 (Al48N48)", "r²SCAN+rVV10": 6.8, "r²SCAN": 6.4, "PBEsol": 7.6, "LDA": 7.9, "HSE06": 7.1}, {"member": "n = 1 (Al44Si3N48)", "r²SCAN+rVV10": 6.9, "r²SCAN": 6.5, "PBEsol": 7.8, "LDA": 8.1, "HSE06": 7.1}, {"member": "n = 2 (Al40Si6N48)", "r²SCAN+rVV10": 6.9, "r²SCAN": 6.4, "PBEsol": 7.9, "LDA": 8.3, "HSE06": 7.2}, {"member": "n = 3 (Al36Si9N48)", "r²SCAN+rVV10": 7.0, "r²SCAN": 6.5, "PBEsol": 7.9, "LDA": 8.3, "HSE06": 7.2}], "agreement": {"margin": 0.15, "all methods": {"on_each_member's_sign": {"agree": 4, "disagree": 0}, "on_each_pair's_order": {"agree": 0, "disagree": 0, "too_close_to_tell": 6}}, "r²SCAN against r²SCAN+rVV10": {"on_each_member's_sign": {"agree": 4, "disagree": 0}, "on_each_pair's_order": {"agree": 0, "disagree": 0, "too_close_to_tell": 6}, "mean_difference": -0.45, "mean_absolute_difference_as_percent_of_the_mean_size": 6.5, "mean_absolute_difference_in_changes_between_members_as_percent_of_their_mean_size": null}, "PBEsol against r²SCAN+rVV10": {"on_each_member's_sign": {"agree": 4, "disagree": 0}, "on_each_pair's_order": {"agree": 1, "disagree": 0, "too_close_to_tell": 5}, "mean_difference": 0.9, "mean_absolute_difference_as_percent_of_the_mean_size": 13.0, "mean_absolute_difference_in_changes_between_members_as_percent_of_their_mean_size": null}, "LDA against r²SCAN+rVV10": {"on_each_member's_sign": {"agree": 4, "disagree": 0}, "on_each_pair's_order": {"agree": 1, "disagree": 0, "too_close_to_tell": 5}, "mean_difference": 1.25, "mean_absolute_difference_as_percent_of_the_mean_size": 18.1, "mean_absolute_difference_in_changes_between_members_as_percent_of_their_mean_size": null}, "HSE06 against r²SCAN+rVV10": {"on_each_member's_sign": {"agree": 4, "disagree": 0}, "on_each_pair's_order": {"agree": 0, "disagree": 0, "too_close_to_tell": 6}, "mean_difference": 0.25, "mean_absolute_difference_as_percent_of_the_mean_size": 3.6, "mean_absolute_difference_in_changes_between_members_as_percent_of_their_mean_size": null}}}, {"quantity": "the wurtzite phase's C33, in GPa", "methods_and_checks": ["DFT, for one domain at 0 K, from structures that the learned potential PET-MAD proposed. Each functional has its own relaxations. Against measurements, the stiffness of stress-free cells in r²SCAN+rVV10 had errors of −16 to +14% (19 values) in AlN and its alloys."], "members": [{"member": "n = 0 (Al48N48)", "r²SCAN+rVV10": 384.0, "r²SCAN": 384.0, "PBEsol": 354.0, "LDA": 371.0, "HSE06": 381.0}, {"member": "n = 1 (Al44Si3N48)", "r²SCAN+rVV10": 374.0, "r²SCAN": 374.0, "PBEsol": 343.0, "LDA": 359.0, "HSE06": 370.0}, {"member": "n = 2 (Al40Si6N48)", "r²SCAN+rVV10": 363.0, "r²SCAN": 362.0, "PBEsol": 331.0, "LDA": 346.0, "HSE06": 359.0}, {"member": "n = 3 (Al36Si9N48)", "r²SCAN+rVV10": 352.0, "r²SCAN": 352.0, "PBEsol": 321.0, "LDA": 334.0, "HSE06": 348.0}], "agreement": {"margin": 1.5, "all methods": {"on_each_member's_sign": {"agree": 4, "disagree": 0}, "on_each_pair's_order": {"agree": 6, "disagree": 0}}, "r²SCAN against r²SCAN+rVV10": {"on_each_member's_sign": {"agree": 4, "disagree": 0}, "on_each_pair's_order": {"agree": 6, "disagree": 0}, "mean_difference": -0.25, "mean_absolute_difference_as_percent_of_the_mean_size": 0.1, "mean_absolute_difference_in_changes_between_members_as_percent_of_their_mean_size": 2.8}, "PBEsol against r²SCAN+rVV10": {"on_each_member's_sign": {"agree": 4, "disagree": 0}, "on_each_pair's_order": {"agree": 6, "disagree": 0}, "mean_difference": -31.0, "mean_absolute_difference_as_percent_of_the_mean_size": 8.4, "mean_absolute_difference_in_changes_between_members_as_percent_of_their_mean_size": 5.6}, "LDA against r²SCAN+rVV10": {"on_each_member's_sign": {"agree": 4, "disagree": 0}, "on_each_pair's_order": {"agree": 6, "disagree": 0}, "mean_difference": -15.8, "mean_absolute_difference_as_percent_of_the_mean_size": 4.3, "mean_absolute_difference_in_changes_between_members_as_percent_of_their_mean_size": 15.9}, "HSE06 against r²SCAN+rVV10": {"on_each_member's_sign": {"agree": 4, "disagree": 0}, "on_each_pair's_order": {"agree": 6, "disagree": 0}, "mean_difference": -3.75, "mean_absolute_difference_as_percent_of_the_mean_size": 1.0, "mean_absolute_difference_in_changes_between_members_as_percent_of_their_mean_size": 2.8}}}]}